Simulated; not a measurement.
{"formula": "Ti2Si2O7", "space_group": "C2/m", "property": "surface energy and band edges", "of": {"face": "(0 0 1)", "terminations": ["O, with Si at 0.42 Å beneath it as cut", "Si, with O at 0.59 Å beneath it as cut"]}, "method": {"name": "r²SCAN+U (U = 1.4 eV on Ti) on a slab, with HSE06 for the band edges that are marked so", "program": "dft", "known_error": "Magnets with a gap are untested, and on ten faces of other crystals ionisation energies were on average 0.8 eV too low in r²SCAN and 0.4 eV off in HSE06, and up to 1.7 and 1.1 too low. No slab in those tests had a U."}, "notes": ["The cut parts groups that share a corner in the crystal, and leaves the bridging O on only one of them. Such a face may bond again in a way that wasn't found, and lie much lower.", "The band edges are the crystal's own, and leave out the face's states in the gap, which either side may hold.", "The moments are sizes, for each element's outermost atoms, however deep those lie. Each is within a sphere whose radius is about 0.4 of its atom's shortest bond, so a change in that bond at the face changes the value by that alone.", "The cut breaks 11.1 Si–O (1.61 to 1.63 Å) bonds per nm², for the two new faces together.", "The slab's two sides differ, so its energy and stress are their means, and any pair of numbers is in the order of the terminations.", "The slab is bare and stoichiometric. A learned potential (PET-OMat) chose its cut and starting positions, from which r²SCAN+U relaxed it, with its middle held. A reconstruction may have been missed.", "The remaining notes are on the crystal's structure and ground state.", "r²SCAN+U can choose the wrong magnetic order, or give one to a crystal that really has none.", "A U can give moments to a compound with one d electron that really has none, as it does the metal SrVO₃, and VO₂, whose ions really pair."], "caution": "Some of these results are doubtful; see the notes after them.", "structure": {"cell": {"a": 6.401, "b": 8.435, "c": 4.606, "beta": 101.97}, "sites": [["Ti", "4g", 0, 0.3106, 0], ["Si", "4i", 0.2282, 0, 0.4067], ["O", "2c", 0, 0, 0.5], ["O", "4i", 0.3957, 0, 0.7249], ["O", "8j", 0.2397, 0.1589, 0.2075]], "relaxed_in": "r²SCAN+U (U = 1.4 eV on Ti)", "starting_structure": "a calculated one from the Open Quantum Materials Database", "slab": {"atoms": 55, "thickness_A": 22.5, "surface_cell": {"a": 5.29, "b": 5.29, "gamma": 105.6}}}, "values": {"mean_surface_energy_J_per_m2": 1.91, "ionisation_energy_eV": [9.7, 5.21], "electron_affinity_eV": [7.66, 3.16], "ionisation_energy_hse06_eV": [10.6, 5.73], "electron_affinity_hse06_eV": [7.44, 2.57], "filled_surface_states_above_valence_top_eV": 0.32, "empty_surface_states_below_conduction_bottom_eV": 0.8, "mean_tensile_surface_stress_averaged_over_directions_N_per_m": 1.6, "outer_atoms_move_out_from_slab_middle_A": [{"O": 0.95}, {"Si": -0.07}], "moment_within_spheres_of_topmost_atoms_μB": [{"Ti": {"least": 0.04, "greatest": 0.67}}, {"Ti": 0.69}], "their_moment_within_spheres_in_the_crystal_μB": [{"Ti": 0.73}, {"Ti": 0.73}]}, "ground_state": {"method": "r²SCAN+U", "program": "dft", "energy_above_hull_meV_per_atom": 3, "magnetic_order": "antiferromagnetic"}, "notes_on_the_results": {"notes": ["Those differ slightly, which adds to the error of any difference between the runs, and can by itself fail a check.", "Relaxing forms new Si–O bonds of 1.67 Å in place of severed ones.", "It moves O atoms by up to 1.7 Å, so the values are of a face that has rearranged, and may no longer end as it was cut.", "The slab was started in the crystal's magnetic order, and no other was tried, but the spins of some Ti atoms near a face turned over.", "In HSE06 the crystal and the slab may have their open shells in different states, so its band edges are less sure.", "In the slab's middle, the orbitals that have a U started from the crystal's own filling. Near its faces they went on from a thinner slab's, which had started from that too. The free atoms were slightly shaken. Some or all of the outer Ti ions ended in another filling than the crystal's. The outer ions' other fillings weren't searched, and one may lie lower.", "Another cut of this face, which the learned potential puts about as low or lower, wasn't calculated to the end or failed a check."]}, "run_times": {"this_property": ["The learned potential PET-OMat, first guess at the structure, which DFT may not use (11 atoms): 10 s on 4 vCPUs (Intel Xeon).", "The learned potential PET-OMat, screening and relaxations of candidate slabs, 3 runs (at most 96 atoms): from 81 s (1 face) to 8.9 min (14 faces) on 16 vCPUs (AMD EPYC), summing to 12 min.", "r²SCAN+U relaxation in a fixed cell, 2 runs (33 atoms, 16 k-points, spin-polarised, cell with vacuum): 9.2 min (8 steps) and 20 min (20 steps) on 16 vCPUs (AMD EPYC).", "r²SCAN+U single point, 3 runs (11 atoms, spin-polarised): from 17 s (96 k-points) to 26 s (120 k-points) on 4 vCPUs (AMD EPYC), summing to 61 s.", "r²SCAN+U single point, 11 runs (spin-polarised): from 11 s (11 atoms, 288 k-points) to 1.7 min (66 atoms, 20 k-points, cell with vacuum) on 16 vCPUs (AMD EPYC), summing to 7.0 min.", "r²SCAN+U relaxation in a fixed cell, 9 runs (spin-polarised): from 17 s (11 atoms, 100 k-points, 6 steps) to 4.2 min (66 atoms, 6 k-points, cell with vacuum, 18 steps) on 16 vCPUs (AMD EPYC), summing to 13 min.", "r²SCAN+U single point with band energies, 2 runs (bands at 38 k-points, spin-polarised, cell with vacuum): 93 s (44 atoms, 20 k-points) and 2.9 min (55 atoms, 36 k-points) on 16 vCPUs (AMD EPYC).", "r²SCAN+U single point with band energies (11 atoms, 75 k-points, bands at 1 k-point, spin-polarised): 15 s on 4 vCPUs (AMD EPYC).", "HSE06 single point with band energies (11 atoms, 75 k-points, bands at 3 k-points, spin-polarised): 36 s on 16 vCPUs (AMD EPYC).", "HSE06 single point, 2 runs (33 atoms, spin-polarised, cell with vacuum): 24 min (9 k-points) and 30 min (16 k-points) on 16 vCPUs (AMD EPYC).", "r²SCAN+U single point (55 atoms, 16 k-points, spin-polarised, cell with vacuum): 20 min on 16 vCPUs (AMD EPYC).", "Together these used 38 vCPU-hours.", "These runs were for 4 cuts of its faces together."]}}